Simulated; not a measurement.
{"formula": "CrNpOS2", "space_group": "C2/m", "property": "Mössbauer parameters", "of": {"nucleus": "237Np"}, "method": {"name": "r²SCAN", "program": "dft", "known_error": "In our tests its isomer shifts missed 6 measured ones by 6 mm/s on average, of a range of 92."}, "notes": ["The parameters are for atoms at rest. They are calculated with harder PAW data than usual. Velocities are for the γ ray of 59.54 keV. The coupling is eQVzz, for the ground level's tabulated quadrupole moment Q of +3886 mb (Stone, IAEA, INDC(NDS)-0833, 2021).", "The isomer shift is against NpAl₂, from the density at the nucleus by a straight line that is fitted to the measured shifts of 6 sites. So few sites, of which only one is in a metal, make the known error itself unsure. The one of Np(VI) was missed by 16 mm/s when it was left out of the fit. We haven't compared this nucleus's calculated couplings with measured ones.", "Spin–orbit coupling is left out, which can move the gradients at and beside Np. In our tests it moved some heavy elements' by next to nothing, and Bi's in Bi₂Se₃ by over half.", "The gradients are those of the magnetic state, whose order, uneven filling of the orbitals or slight distortion can give a site a gradient or an asymmetry that the structure's symmetry forbids.", "The remaining notes are on the crystal's structure and ground state.", "A partly filled 5f shell has several states in r²SCAN, and a calculation can end in one that is up to 0.1 eV per atom above the lowest, with another gap and another ranking of the magnetic orders.", "The ground state's moments on neptunium are the spins alone, without the orbital moments that spin–orbit coupling brings. The real moments on neptunium, and their order, may be quite different, or they may vanish.", "r²SCAN puts the filled 5f levels of neptunium too high and the empty ones too low, which can close a gap, and then makes its magnetic order unreliable.", "r²SCAN can give a metal moments that are too large, or that the real one lacks, and can choose the wrong order."], "caution": "The crystal's structure or ground state is in some doubt; see the notes after the results.", "structure": {"cell": {"a": 11.417, "b": 3.665, "c": 7.923, "beta": 90.89}, "sites": [["Cr", "2a", 0, 0, 0], ["Cr", "2d", 0, 0.5, 0.5], ["Np", "4i", 0.2341, 0, 0.2898], ["O", "4i", 0.3335, 0, 0.5612], ["S", "4i", 0.0453, 0, 0.6983], ["S", "4i", 0.3619, 0, 0.9678]], "relaxed_in": "r²SCAN", "starting_structure": "a calculated one from the Open Quantum Materials Database"}, "values": {"sites": {"Np": {"isomer_shift_mm_per_s": 22, "quadrupole_coupling_mm_per_s": null}}}, "ground_state": {"method": "r²SCAN", "program": "dft", "energy_above_hull_meV_per_atom": 0, "magnetic_order": "ferrimagnetic", "kind_of_order_is_decided_in_this_method": false}, "notes_on_the_results": {"notes": ["At Np the calculation gives a quadrupole coupling eQVzz of +71.91 mm/s, from Vzz = +36.8 along a and η = 0.32, with Vzz in 10²¹ V/m².", "No quadrupole coupling is given as a value, since the f shell may be partly filled, and this calculation can't be relied on for which of its orbitals are filled.", "No hyperfine field is given, since at Np it usually comes mostly from the 5f electrons' orbital moment, which needs spin–orbit coupling.", "The remaining notes are on the crystal's structure and ground state.", "The magnetic order is undecided, since the lowest states are too close to rank with confidence.", "The ground state's bands, in r²SCAN, touch or overlap only slightly, and that functional can close a real gap.", "Spin–orbit coupling takes the ground state's density of states at the Fermi level from 0.03 to 0.13 per eV per atom."]}, "run_times": {"this_property": ["r²SCAN single point with electric field gradients, 2 runs (10 atoms, spin-polarised, 800 eV cutoff): 2.4 min (1,152 k-points) and 5.1 min (2,592 k-points) on 16 vCPUs (AMD EPYC)."]}}